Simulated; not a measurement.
{"formula": "Li2Mg2Rh2InGa", "space_group": "P-4m2", "property": "Bader charges", "method": {"name": "r²SCAN, with Bader's analysis of the density", "program": "our DFT code", "known_error": "In our tests on over 100 crystals, our DFT code's and VASP's mean charges of an element differed by 0.01 e in the median, and by about 0.3 e at most, in perchlorates, where our DFT code's match a calculation with all the electrons."}, "notes": ["A Bader charge is not an oxidation state: in a salt it's usually smaller, and in an alloy it also counts how the atoms share the space.", "Our own script averages the atoms' charges, and gives any maximum of the density on a bond between two like atoms of a non-metal or metalloid to those atoms.", "Electrons between the atoms, as in an electride, count as an atom's unless the density has a maximum there."], "structure": {"cell": {"a": 4.416, "c": 6.297}, "sites": [["Li", "2g", 0, 0.5, 0.2645], ["Mg", "1a", 0, 0, 0], ["Mg", "1c", 0.5, 0.5, 0.5], ["Rh", "2g", 0, 0.5, 0.7339], ["In", "1b", 0.5, 0.5, 0], ["Ga", "1d", 0, 0, 0.5]], "relaxed_in": "r²SCAN", "starting_structure": "a calculated one from the Open Quantum Materials Database"}, "values": {"mean_charges_e": {"Li": 0.84, "Mg": 1.52, "Rh": -2.01, "In": -0.39, "Ga": -0.31}, "mean_basin_volumes_Å3": {"Li": 3.4, "Mg": 6.3, "Rh": 29.5, "In": 24.8, "Ga": 19.9}}, "ground_state": {"method": "r²SCAN", "program": "our DFT code", "energy_above_hull_meV_per_atom": 14, "magnetic_order": "none"}, "run_times": {"this_property": ["Our DFT code, r²SCAN single point with Bader charges (8 atoms, 720 k-points): 39 s on 4 vCPUs (Intel Xeon)."]}}